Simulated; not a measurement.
{"formula": "ZrAgZn10", "space_group": "Pmmm", "property": "relaxed structure and formation energy", "method": {"name": "r²SCAN", "program": "dft", "known_error": "On alloys and other crystals with few anions or none in our tests, it missed measured formation enthalpies by 0.05 eV per atom and volumes by 1.5% on average. Its competing phases and elements may have used any of our builds. Put on one zero, their energies agreed within 0.13 meV per atom in nine of ten, but about one magnetic run in fifty ended in another state."}, "notes": ["A learned potential took the relaxation's first steps, and DFT finished it. No distortion of lower symmetry was looked for, except any that an order of spins or orbitals brings, so the crystal may be unstable against one.", "The hull is built from a list of measured and predicted phases of these elements, in the same method. Most of those were relaxed by a learned potential and then loosely by DFT, which in a few left the potential's cell as it was.", "In our tests the cohesive energies of 22 transition metals missed by 0.4 eV per atom on average, and a compound carries its elements' errors in proportion.", "The states at the Fermi level are averaged over about 0.1 eV.", "A label such as Zn1 counts that element's sites, in the structure's order.", "The formation energy is relative to ω-Zr (lower in r²SCAN than its usual form), fcc Ag and hcp Zn.", "Our list of phases has no other structure of this formula, so none was compared."], "structure": {"cell": {"a": 4.174, "b": 5.016, "c": 8.867}, "sites": [["Zr", "1a", 0, 0, 0], ["Ag", "1g", 0, 0.5, 0.5], ["Zn", "1d", 0.5, 0, 0.5], ["Zn", "1f", 0.5, 0.5, 0], ["Zn", "2q", 0, 0, 0.3408], ["Zn", "2r", 0, 0.5, 0.1832], ["Zn", "4v", 0.5, 0.2403, 0.2372]], "relaxed_in": "r²SCAN", "before_relaxation": {"source": "a calculated one from the Alexandria database", "space_group": "Pmmm", "cell": {"a": 4.244, "b": 5.09, "c": 8.954}, "sites": [["Zr", "1a", 0, 0, 0], ["Ag", "1g", 0, 0.5, 0.5], ["Zn", "1d", 0.5, 0, 0.5], ["Zn", "1f", 0.5, 0.5, 0], ["Zn", "2q", 0, 0, 0.339], ["Zn", "2r", 0, 0.5, 0.1801], ["Zn", "4v", 0.5, 0.2401, 0.2368]]}}, "values": {"formation_energy_eV_per_atom": -0.084, "energy_above_hull_meV_per_atom": 78, "cohesive_energy_eV_per_atom": 2.02, "band_gap_eV": 0.0, "states_at_fermi_level_per_eV_per_atom": 0.23, "unenhanced_sommerfeld_coefficient_mJ_per_K2_per_mol_of_atoms": 0.55, "density_g_per_cm3": 7.63, "volume_Å3_per_atom": 15.47, "magnetic_order": "none", "dimensions_of_bonding": 3, "is_polar": false, "nearest_neighbours_Å": {"Zn–Zn": 2.41, "Ag–Zn": 2.81, "Zr–Zn": 2.99}, "neighbours": {"Zr": "18 Zn at 2.99 to 3.26 Å", "Ag": "18 Zn (6 at 2.81 to 2.88 and 12 at 3.26 to 3.39 Å)", "Zn1": "8 Zn (4 at 2.52 and 4 at 2.62 Å) and 4 Ag at 3.26 Å [distorted icosahedron]", "Zn2": "8 Zn (4 at 2.47 and 4 at 2.64 Å) and 4 Zr at 3.26 Å", "Zn3": "9 Zn at 2.52 to 2.87 Å, 2 Ag at 2.88 Å and 1 Zr at 3.02 Å", "Zn4": "8 Zn (4 at 2.51, 2 at 2.64 and 2 at 2.87 Å), 1 Ag at 2.81 Å and 2 Zr at 2.99 Å", "Zn5": "8 Zn at 2.41 to 2.62 Å, 2 Zr at 3.20 Å and 2 Ag at 3.39 Å [distorted icosahedron]"}, "lowest_mixture_of_other_formulas": [{"formula": "Zr5Zn39", "space_group": "C2/m", "share_of_atoms": 0.553, "formation_energy_eV_per_atom": -0.203, "structure_is_from": "the Materials Project"}, {"formula": "ZrZn12", "space_group": "I4/mmm", "share_of_atoms": 0.267, "formation_energy_eV_per_atom": -0.151, "structure_is_from": "Alexandria"}, {"formula": "Ag6Zn7", "space_group": "R-3m", "share_of_atoms": 0.181, "formation_energy_eV_per_atom": -0.052, "structure_is_from": "Alexandria"}], "energy_above_that_mixture_meV_per_atom": 78}, "notes_on_the_results": {"notes": ["No lower state came from starting with parallel or opposed spins."]}, "run_times": {"relaxation_and_ground_state": ["The learned potential PET-MAD, first guess at the structure, which DFT may not use (12 atoms): 11 s on 4 vCPUs (Intel Xeon).", "r²SCAN single point, 9 runs (12 atoms): from 16 s (180 k-points, light settings) to 37 s (448 k-points) on 4 vCPUs (Intel Xeon), summing to 3.8 min.", "r²SCAN single point, 5 runs (24 atoms, spin-polarised, light settings): from 18 s (90 k-points) to 32 s (84 k-points) on 16 vCPUs (Intel Xeon), summing to 1.9 min.", "r²SCAN relaxation (12 atoms, 210 k-points, 5 steps): 10 s on 16 vCPUs (Intel Xeon).", "r²SCAN single point with band energies (12 atoms, 252 k-points, bands at 240 k-points): 19 s on 16 vCPUs (Intel Xeon).", "Together these used 55 vCPU-minutes."]}}